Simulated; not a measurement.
{"subject": "A step of wet etching: the Si–Br bond of Si(SiH₃)₃–Br, attacked in water by F⁻, with 6 further water molecules", "context": "The cluster is a free molecule that stands for one site of silicon after a halogen's etch, with no lattice to hold it. The etchant is met in ammonium fluoride and buffered HF. Clusters and etchants are crossed systematically, so this needn't be a workable etch, and one step's rate isn't a film's etch rate.", "cluster_smiles": "[SiH3][Si:1]([SiH3])([SiH3])[Br:2]", "etchant_smiles": "[F-:3]", "numbered_atoms": "1 is the centre, 2 leaves it, and 3 or an atom like it attacks. Protons on N, O, S and halogens are free to move, so the names are of the starting forms.", "total_charge": -1, "method": {"search": "A learned potential (OrbMol-v2), with a correction for the solvent that we fitted to DFT, searched at random for the complexes, intermediates and saddles, with protons passing directly or by way of the other molecules. It kept only paths on which the named etchant breaks the named bond, though a water may bind the centre too, and which leave the cluster's other bonds whole. So an attack by another of the molecules, on another bond or on a capping group may be faster. Most of that search ran on a quicker network that we taught to copy the potential, which then refined the lowest. All structures are closed shells, so no path by way of radicals, or of the solid's own electrons and holes, was searched.", "structures_and_vibrations": "B3LYP-D4 in PySCF, in a C-PCM continuum of water with SMD's radii (but at least 2 Å for metals), then converged the lowest candidates, followed each saddle downhill to both its ends by relaxations in short steps, and gave the vibrations, by differences of its forces. Its basis is def2-SVP on H to F, and def2-TZVP on heavier atoms without the main groups' f functions, with diffuse functions on N, chalcogens and halogens. Every structure, vibration and energy here is from DFT or beyond. ", "energies": "Final energies are single points by PySCF, in the def2-TZVPD basis with density fitting, in SMD's continuum of water at 25 °C, with SMD18's radii for Br and I and at least 2 Å for each metal. Elements past Kr have def2's scalar-relativistic core potentials, and there is no other relativity, no spin–orbit coupling and no counterpoise correction. The second continuum is C-PCM, with 1.2 times the van der Waals radii (1.32 Å for H, and at least 2.4 Å for metals) and no surface tensions. The values in a vacuum are on the same structures. There most ions with two or more negative charges don't bind their last electrons, which only the basis holds in. CCSD(T) is a composite estimate of its basis limit in a vacuum, with ωB97M-V's solvation energy added: Hartree–Fock in quadruple zeta, MP2's correlation extrapolated from triple and quadruple zeta (both by PySCF), and Psi4's DLPNO-CCSD(T) less its local MP2 in triple zeta, with its normal cut-offs, but for a tight one on pairs and looser ones on triples. The bases are jun-cc-pV(n+d)Z for H, B to F and Al to Cl, cc-pwCVnZ for the d block, and aug-cc-pwCVnZ less its highest diffuse shell for the heavier p block, with core potentials from Cu on. The d block's outer cores and the heavier p block's d shells are correlated, and other cores are frozen. On 14 small reactions of ours, the local approximation was 0.014 eV (0.6% of their mean size) from canonical CCSD(T) on average, and at most 0.04 eV (3%), and bound every complex a little too weakly.", "charges_and_bond_orders": "Charges, Wiberg's bond orders (both in intrinsic atomic orbitals) and frontier levels are ωB97M-V's in SMD. Atoms are numbered by their lines in that point's own structure, and angles are in degrees.", "free_energies": "A free energy adds to each method's energy the zero-point and thermal terms of a rigid rotor and harmonic oscillator, with Grimme's free-rotor entropy for soft modes, at 1 mol/L. Each state is the lowest arrangement that was found for it, with no symmetry number or entropy of conformers, so values are for one bond. Changes of conformer and of hydrogen bonds, the moves of protons away from an intermediate's centre or within the reactants' and products' complexes, and a metal's uptake of water are all taken to be fast.", "barriers_and_rates": "The barrier is the largest rise in free energy along the path, from the separate reactants, their complex, or any intermediate that is reached before that rise's top. B3LYP-D4, with estimated thermal terms, judges which minima off the path are so reached. But where such a minimum seemed deep enough to raise the barrier, and its way in lay within about 30 kJ/mol of that top, ωB97M-V at 25 °C settles it for all methods. Every method's barrier is along the path that is lowest by ωB97M-V, which needn't be its own lowest. Rates are Eyring's, with no tunnelling or recrossing. The continuum is that of pure water at 25 °C at every temperature, which is a rough stand-in for a hot or concentrated bath, and its own entropy is counted in the energy. Bringing molecules together costs a gas's entropy here, so a barrier from the separate reactants probably grows too fast with temperature, by roughly 15 kJ/mol in 100 K, and these rates give no reliable activation energy."}, "known_errors": "These calculations missed their check against measurements, in every method. On 31 measured rates of molecules in water, ωB97M-V's barriers are 13 kJ/mol (17%) off on average, which is over a hundredfold in rate. It orders 49 of 53 clearly different pairs of molecules' rates rightly, but its differences are about as far off as the measured ones are large. Against 19 etch rates of Si, Ge and their compounds, each taken as one site's barrier, it's 27 kJ/mol (30%) off, and orders only 16 of 21 clear pairs rightly, so it doesn't predict selectivities. Its 22 activation energies are 30 kJ/mol (51%) too low on average. No molecule tested an oxidation, fluoride's attack on Si, or any bond of Si or Ge but Si–O, and nothing tested HfO₂, ZrO₂, a low-k film or any III–V compound but AlN. In our own tests, three new searches in place of the one, with an earlier and less thorough way of following them up, moved 102 barriers by 4 kJ/mol (6%) on average, 13 of them by over 10, and by at most 26. Converging and vibrating the structures again in a triple-zeta basis on every atom moved 21 smaller cases' barriers by 1.2 kJ/mol (1.4%) on average, and by at most 4. The forces leave out the grid's response. Adding it, on a finer grid, moved 34 structures' free energies by 0.3 kJ/mol on average (0.4% of a typical barrier), and by at most 3.", "separate_reactants": {"about": "The zero of every level is the cluster alone at 1 mol/L, and the etchant together with its waters at 1 mol/L, each in the continuum. The etchant's waters are arranged as in a further search, for forms with fewer hydrogen bonds, whose softer vibrations lower the free energy. ", "cluster": {"centre": "Si2", "centre's_charge": 0.14, "centre's_neighbours": [{"atoms": "Si2–Br5", "group": "Br, which leaves", "length_ang": 2.303, "bond_order": 0.86, "charge": -0.32, "hydrogen_bonds_accepted": 0}, {"atoms": "Si2–Si1", "group": "SiH₃", "length_ang": 2.346, "bond_order": 0.97, "charge": 0.42, "angle_from_the_leaving_atom": 106}, {"atoms": "Si2–Si3", "group": "SiH₃", "length_ang": 2.346, "bond_order": 0.97, "charge": 0.42, "angle_from_the_leaving_atom": 106}, {"atoms": "Si2–Si4", "group": "SiH₃", "length_ang": 2.346, "bond_order": 0.97, "charge": 0.42, "angle_from_the_leaving_atom": 106}], "highest_filled_eV": -9.547, "lowest_empty_eV": 0.407}, "etchant_with_its_waters": {"molecules": "F⁻ + 6 H₂O", "highest_filled_eV": -11.14, "imaginary_modes_counted_as_real_per_cm": ["4i"]}}, "mechanism": "associative: the centre takes a new group, and the bond breaks afterwards", "lowest_path_found": [{"point": "the reactants' complex", "molecules": "Si₄H₉Br + F⁻ + 6 H₂O", "free_energy_at_25_C_kJ_per_mol": {"ωB97M-V": 38.8, "PBE0-D3(BJ)": 45.0, "r²SCAN-D4": 39.0, "LC-ωPBE-D3(BJ)": 47.2, "ωB97M-V in C-PCM": 32.6}, "energy_without_thermal_terms_by_ωB97M-V_kJ_per_mol": -48.9, "centre": "Si2", "centre's_charge": 0.18, "centre's_neighbours": [{"atoms": "Si2–Br5", "group": "Br, which leaves", "length_ang": 2.371, "bond_order": 0.75, "charge": -0.41, "hydrogen_bonds_accepted": 0}, {"atoms": "Si2–Si1", "group": "SiH₃", "length_ang": 2.347, "bond_order": 0.97, "charge": 0.43, "angle_from_the_leaving_atom": 102}, {"atoms": "Si2–Si3", "group": "SiH₃", "length_ang": 2.343, "bond_order": 0.97, "charge": 0.43, "angle_from_the_leaving_atom": 103}, {"atoms": "Si2–Si4", "group": "SiH₃", "length_ang": 2.346, "bond_order": 0.97, "charge": 0.43, "angle_from_the_leaving_atom": 102}]}, {"point": "held point 1", "what": "No lower saddle was found for this part, in which Si2–F6 forms. In its place this is the structure relaxed with Si2–F6 held apart, from which DFT falls to the bonded side when it's let go.", "force_left_on_that_bond_eV_per_ang": 0.04, "free_energy_at_25_C_kJ_per_mol": {"ωB97M-V": 39.9, "PBE0-D3(BJ)": 43.7, "r²SCAN-D4": 39.7, "LC-ωPBE-D3(BJ)": 44.4, "ωB97M-V in C-PCM": 39.7}, "energy_without_thermal_terms_by_ωB97M-V_kJ_per_mol": -38.7, "centre": "Si2", "centre's_charge": 0.15, "centre's_neighbours": [{"atoms": "Si2–Br5", "group": "Br, which leaves", "length_ang": 2.337, "bond_order": 0.81, "charge": -0.35, "hydrogen_bonds_accepted": 0}, {"atoms": "Si2–Si1", "group": "SiH₃", "length_ang": 2.347, "bond_order": 0.98, "charge": 0.42, "angle_from_the_leaving_atom": 100}, {"atoms": "Si2–Si3", "group": "SiH₃", "length_ang": 2.347, "bond_order": 0.98, "charge": 0.42, "angle_from_the_leaving_atom": 99}, {"atoms": "Si2–Si4", "group": "SiH₃", "length_ang": 2.348, "bond_order": 0.98, "charge": 0.42, "angle_from_the_leaving_atom": 101}, {"atoms": "Si2–F6", "group": "F", "length_ang": 3.279, "bond_order": 0, "charge": -0.65, "hydrogen_bonds_accepted": 4, "angle_from_the_leaving_atom": 177}]}, {"point": "intermediate 1", "what": "an adduct", "molecules": "Si₄H₉BrF⁻ + 6 H₂O", "free_energy_at_25_C_kJ_per_mol": {"ωB97M-V": -18.4, "PBE0-D3(BJ)": -9.9, "r²SCAN-D4": -9.2, "LC-ωPBE-D3(BJ)": -4.2, "ωB97M-V in C-PCM": -35.0}, "energy_without_thermal_terms_by_ωB97M-V_kJ_per_mol": -100.4, "centre": "Si2", "centre's_charge": 0.43, "centre's_neighbours": [{"atoms": "Si2–Br5", "group": "Br, which leaves", "length_ang": 2.895, "bond_order": 0.26, "charge": -0.69, "hydrogen_bonds_accepted": 0}, {"atoms": "Si2–Si1", "group": "SiH₃", "length_ang": 2.341, "bond_order": 0.98, "charge": 0.4, "angle_from_the_leaving_atom": 80}, {"atoms": "Si2–Si3", "group": "SiH₃", "length_ang": 2.342, "bond_order": 0.98, "charge": 0.4, "angle_from_the_leaving_atom": 80}, {"atoms": "Si2–Si4", "group": "SiH₃", "length_ang": 2.341, "bond_order": 0.98, "charge": 0.39, "angle_from_the_leaving_atom": 80}, {"atoms": "Si2–F6", "group": "F", "length_ang": 1.738, "bond_order": 0.45, "charge": -0.6, "hydrogen_bonds_accepted": 2, "angle_from_the_leaving_atom": 180}]}, {"point": "held point 2", "what": "No clearly lower saddle was found for this part, in which Si2–Br5 breaks. So B3LYP-D4 held that bond at a series of lengths, and relaxed each structure from its neighbour, starting from an arrangement that the learned potential had searched for. All of that scan lies under a minimum with the bond whole, in another arrangement, so this is that minimum, with the bond held. Any barrier between the two arrangements isn't counted.", "scan's_lengths_ang": [2.9, 2.91, 3.06], "scan's_B3LYP-D4_energies_above_a_minimum_with_the_bond_whole_kJ_per_mol": [-9.1, -9.2, -11.2], "free_energy_at_25_C_kJ_per_mol": {"ωB97M-V": -18.0, "PBE0-D3(BJ)": -9.5, "r²SCAN-D4": -8.8, "LC-ωPBE-D3(BJ)": -3.8, "ωB97M-V in C-PCM": -34.6}, "energy_without_thermal_terms_by_ωB97M-V_kJ_per_mol": -100.4, "centre": "Si2", "centre's_charge": 0.43, "centre's_neighbours": [{"atoms": "Si2–Br5", "group": "Br, which leaves", "length_ang": 2.895, "bond_order": 0.26, "charge": -0.69, "hydrogen_bonds_accepted": 0}, {"atoms": "Si2–Si1", "group": "SiH₃", "length_ang": 2.341, "bond_order": 0.98, "charge": 0.4, "angle_from_the_leaving_atom": 80}, {"atoms": "Si2–Si3", "group": "SiH₃", "length_ang": 2.342, "bond_order": 0.98, "charge": 0.4, "angle_from_the_leaving_atom": 80}, {"atoms": "Si2–Si4", "group": "SiH₃", "length_ang": 2.341, "bond_order": 0.98, "charge": 0.39, "angle_from_the_leaving_atom": 80}, {"atoms": "Si2–F6", "group": "F", "length_ang": 1.738, "bond_order": 0.45, "charge": -0.6, "hydrogen_bonds_accepted": 2, "angle_from_the_leaving_atom": 180}]}, {"point": "the products' complex", "molecules": "Si₄H₉F + Br⁻ + 6 H₂O", "free_energy_at_25_C_kJ_per_mol": {"ωB97M-V": -33.7, "PBE0-D3(BJ)": -26.6, "r²SCAN-D4": -26.3, "LC-ωPBE-D3(BJ)": -22.6, "ωB97M-V in C-PCM": -50.2}, "energy_without_thermal_terms_by_ωB97M-V_kJ_per_mol": -110.1, "centre": "Si2", "centre's_charge": 0.51, "centre's_neighbours": [{"atoms": "Si2–Br5", "group": "Br, which leaves", "length_ang": 3.193, "bond_order": 0.12, "charge": -0.65, "hydrogen_bonds_accepted": 3}, {"atoms": "Si2–Si1", "group": "SiH₃", "length_ang": 2.352, "bond_order": 0.97, "charge": 0.38}, {"atoms": "Si2–Si3", "group": "SiH₃", "length_ang": 2.352, "bond_order": 0.97, "charge": 0.38}, {"atoms": "Si2–Si4", "group": "SiH₃", "length_ang": 2.352, "bond_order": 0.97, "charge": 0.38}, {"atoms": "Si2–F6", "group": "F", "length_ang": 1.678, "bond_order": 0.54, "charge": -0.62, "hydrogen_bonds_accepted": 0}], "imaginary_modes_counted_as_real_per_cm": ["5i"]}], "barrier": {"at_25_C_kJ_per_mol": {"ωB97M-V": 39.9, "PBE0-D3(BJ)": 45.0, "r²SCAN-D4": 39.7, "LC-ωPBE-D3(BJ)": 47.2, "ωB97M-V in C-PCM": 39.7}, "range_over_the_methods_kJ_per_mol": 7.5, "that_range_as_percent_of_ωB97M-V's_barrier": 19, "by_ωB97M-V_it_runs": "from the separate reactants to held point 1", "its_parts_by_ωB97M-V_kJ_per_mol": {"energy_in_a_vacuum": -82.7, "the_continuum": 44.1, "zero_point_energy": 13.4, "thermal_enthalpy": -4.4, "minus_T_times_entropy": 69.5}, "the_same_rise_by_the_structures'_B3LYP-D4_kJ_per_mol": 49.3}, "rates": [{"celsius": 25, "barrier_by_ωB97M-V_kJ_per_mol": 39.9, "log10_of_the_rate_per_second_with_1_mol_per_L_of_etchant": {"ωB97M-V": 5.8, "PBE0-D3(BJ)": 4.9, "r²SCAN-D4": 5.8, "LC-ωPBE-D3(BJ)": 4.5, "ωB97M-V in C-PCM": 5.8}, "log10_of_the_dilute_rate_constant_from_the_separate_reactants_by_ωB97M-V_L_per_mol_s": 5.8}, {"celsius": 80, "barrier_by_ωB97M-V_kJ_per_mol": 52.3, "log10_of_the_rate_per_second_with_1_mol_per_L_of_etchant": {"ωB97M-V": 5.1, "PBE0-D3(BJ)": 4.3, "r²SCAN-D4": 5.2, "LC-ωPBE-D3(BJ)": 4.0, "ωB97M-V in C-PCM": 5.2}}], "other_minima": [{"point": "intermediate 2", "what": "an adduct", "molecules": "Si₄H₁₁OBr + F⁻ + 5 H₂O", "free_energy_at_25_C_kJ_per_mol": {"ωB97M-V": 17.7, "PBE0-D3(BJ)": 12.6, "r²SCAN-D4": 12.2, "LC-ωPBE-D3(BJ)": 20.0, "ωB97M-V in C-PCM": -4.7}, "energy_without_thermal_terms_by_ωB97M-V_kJ_per_mol": -64.6, "centre": "Si2", "centre's_charge": 0.36, "centre's_neighbours": [{"atoms": "Si2–Br5", "group": "Br, which leaves", "length_ang": 2.945, "bond_order": 0.22, "charge": -0.71, "hydrogen_bonds_accepted": 0}, {"atoms": "Si2–Si1", "group": "SiH₃", "length_ang": 2.342, "bond_order": 0.97, "charge": 0.4, "angle_from_the_leaving_atom": 79}, {"atoms": "Si2–Si3", "group": "SiH₃", "length_ang": 2.34, "bond_order": 0.98, "charge": 0.41, "angle_from_the_leaving_atom": 79}, {"atoms": "Si2–Si4", "group": "SiH₃", "length_ang": 2.34, "bond_order": 0.98, "charge": 0.41, "angle_from_the_leaving_atom": 79}, {"atoms": "Si2–O10", "group": "OH₂", "length_ang": 1.805, "bond_order": 0.52, "charge": -0.75, "hydrogen_bonds_accepted": 0, "angle_from_the_leaving_atom": 179}]}], "ways_into_side_wells": [{"from": "the reactants' complex", "to": "intermediate 2", "point": "held point 3", "what": "No lower saddle was found for this part, in which Si2–O10 forms. In its place this is the structure relaxed with Si2–O10 held apart, from which DFT falls to the bonded side when it's let go.", "force_left_on_that_bond_eV_per_ang": 0.06, "free_energy_at_25_C_kJ_per_mol": {"ωB97M-V": 41.2, "PBE0-D3(BJ)": 43.4, "r²SCAN-D4": 41.1, "LC-ωPBE-D3(BJ)": 45.0, "ωB97M-V in C-PCM": 37.0}, "energy_without_thermal_terms_by_ωB97M-V_kJ_per_mol": -31.4, "centre": "Si2", "centre's_charge": 0.14, "centre's_neighbours": [{"atoms": "Si2–Br5", "group": "Br, which leaves", "length_ang": 2.325, "bond_order": 0.83, "charge": -0.34, "hydrogen_bonds_accepted": 0}, {"atoms": "Si2–Si1", "group": "SiH₃", "length_ang": 2.347, "bond_order": 0.98, "charge": 0.42, "angle_from_the_leaving_atom": 102}, {"atoms": "Si2–Si3", "group": "SiH₃", "length_ang": 2.355, "bond_order": 0.97, "charge": 0.43, "angle_from_the_leaving_atom": 106}, {"atoms": "Si2–Si4", "group": "SiH₃", "length_ang": 2.347, "bond_order": 0.98, "charge": 0.43, "angle_from_the_leaving_atom": 102}, {"atoms": "Si2–O10", "group": "OH₂", "length_ang": 3.368, "bond_order": 0, "charge": -0.8, "hydrogen_bonds_accepted": 1, "angle_from_the_leaving_atom": 173}]}], "net_reaction": {"about": "That bond's reaction with the neutral reagent, between separate molecules in the continuum with no explicit water, each at 1 mol/L but for water, which is pure. Against eight measured equilibria, ωB97M-V's net reactions are 28 kJ/mol (109%) too favourable for the four in which HF replaces a borate's OH, and 6 (47%) off on average for the rest. Against the NBS tables (Wagman et al., J. Phys. Chem. Ref. Data 11, Suppl. 2, 1982), ωB97M-V in SMD hydrates a lone HF 14 kJ/mol (43%) too weakly, and a water 4 kJ/mol (16%) too strongly, which by itself makes the side with HF too high.", "smiles": "F + [SiH3][Si]([SiH3])([SiH3])Br >> Br + F[Si]([SiH3])([SiH3])[SiH3]", "free_energy_at_25_C_kJ_per_mol": {"ωB97M-V": -4.9, "PBE0-D3(BJ)": 5.1, "r²SCAN-D4": -7.2, "LC-ωPBE-D3(BJ)": -0.6, "CCSD(T)": -0.7, "ωB97M-V in C-PCM": -8.6}, "energy_without_thermal_terms_by_ωB97M-V_kJ_per_mol": 3.7}, "other_saddles_or_held_points": {"about": "These are the structures' own B3LYP-D4 energies, with no thermal terms, above the reactants' complex. None is on the paths above.", "list": [{"between": ["intermediate 2", "a side reaction's product"], "is_a_saddle": true, "energy_kJ_per_mol": -13.7, "changing_bonds_ang": ["Si–Br 3.06", "O–H 1.19", "O–H 1.23"]}]}, "starts_in_the_search": 8969, "doubts": ["Some of these results are doubtful; see the notes after them."], "series": ["Si–Br, with H or SiH₃ on the centre, in which what changes is the number of SiH₃ groups on the centre", "Si(SiH₃)₃–Br with each etchant"], "structures_ang": {"the separate cluster": ["Si 1.921 -0.595 1.038", "Si -0.146 0.277 0.353", "Si -1.798 -1.371 0.111", "Si 0.032 1.670 -1.526", "Br -0.856 1.632 2.076", "H 1.742 -1.371 2.292", "H 2.877 0.517 1.278", "H 2.455 -1.486 -0.024", "H -1.923 -2.139 1.376", "H -3.098 -0.729 -0.208", "H -1.415 -2.291 -0.992", "H 0.496 0.867 -2.688", "H -1.294 2.265 -1.833", "H 1.008 2.754 -1.251"], "the reactants' complex": ["Si 0.089 -2.765 -0.978", "Si 1.224 -1.014 -2.052", "Si -0.139 0.654 -2.974", "Si 3.150 -0.265 -0.941", "Br 2.128 -2.102 -3.955", "F -2.140 0.315 0.992", "O 0.314 0.164 0.052", "O 0.850 -0.903 2.644", "O -1.812 -1.820 2.489", "O -0.746 1.530 2.974", "O -2.321 2.645 -0.209", "O 0.330 2.887 0.719", "H -1.279 -2.342 -0.585", "H -0.022 -3.941 -1.878", "H 0.828 -3.177 0.244", "H 0.338 1.996 -2.551", "H -0.124 0.598 -4.460", "H -1.541 0.481 -2.514", "H 3.344 -1.041 0.311", "H 4.355 -0.441 -1.794", "H 3.027 1.174 -0.594", "H 0.528 1.116 0.181", "H -0.645 0.125 0.315", "H 0.868 -0.565 1.723", "H -0.023 -1.354 2.686", "H -2.008 -1.053 1.888", "H -1.902 -2.606 1.931", "H -0.085 0.821 3.100", "H -1.351 1.134 2.302", "H -2.447 2.495 -1.157", "H -2.328 1.739 0.200", "H -0.546 2.957 0.278", "H 0.088 2.558 1.613"], "held point 1": ["Si 2.919 -1.561 -0.563", "Si 1.155 -1.011 -2.009", "Si 1.019 1.198 -2.793", "Si -0.861 -2.150 -1.620", "Br 1.875 -2.061 -3.969", "F 0.222 0.597 0.691", "O 2.543 1.793 0.353", "O -2.767 -1.390 2.692", "O 0.010 -1.492 2.255", "O -0.620 2.024 2.754", "O -2.009 1.020 -0.624", "O -3.186 1.285 1.903", "H 2.689 -1.153 0.841", "H 3.078 -3.039 -0.615", "H 4.166 -0.933 -1.072", "H 0.471 2.170 -1.822", "H 2.382 1.622 -3.204", "H 0.147 1.177 -3.998", "H -1.829 -1.796 -2.690", "H -0.561 -3.604 -1.715", "H -1.454 -1.869 -0.294", "H 2.331 2.685 0.045", "H 1.662 1.353 0.471", "H -2.971 -0.465 2.425", "H -1.797 -1.471 2.545", "H 0.131 -0.740 1.616", "H 0.251 -2.287 1.760", "H -0.391 2.953 2.599", "H -0.250 1.533 1.977", "H -1.929 1.890 -1.042", "H -1.136 0.872 -0.172", "H -2.925 1.209 0.956", "H -2.368 1.641 2.318"], "intermediate 1": ["Si 0.005 -2.527 -3.165", "Si -0.565 -1.993 -0.959", "Si -2.678 -2.664 -0.205", "Si 1.176 -2.011 0.606", "Br -0.147 -4.845 -0.695", "F -0.831 -0.283 -1.116", "O 0.880 1.955 -1.548", "O 3.066 1.819 0.101", "O -0.258 1.112 3.065", "O 1.600 2.997 2.078", "O -0.460 3.573 0.273", "O -2.003 1.302 0.840", "H -0.014 -1.291 -4.005", "H -0.961 -3.480 -3.769", "H 1.373 -3.097 -3.256", "H -3.327 -3.609 -1.149", "H -2.610 -3.289 1.141", "H -3.575 -1.474 -0.090", "H 0.776 -2.689 1.865", "H 2.392 -2.668 0.064", "H 1.558 -0.612 0.961", "H 0.381 2.587 -0.975", "H 0.366 1.129 -1.489", "H 2.315 1.793 -0.546", "H 3.216 0.892 0.343", "H -0.907 1.128 2.333", "H 0.428 1.755 2.788", "H 2.229 2.588 1.428", "H 2.120 3.625 2.601", "H -1.115 2.880 0.508", "H 0.232 3.495 0.966", "H -2.965 1.192 0.882", "H -1.700 0.711 0.123"], "held point 2": ["Si 0.005 -2.527 -3.165", "Si -0.565 -1.993 -0.959", "Si -2.678 -2.664 -0.205", "Si 1.176 -2.011 0.606", "Br -0.147 -4.845 -0.695", "F -0.831 -0.283 -1.116", "O 0.880 1.955 -1.548", "O 3.066 1.819 0.101", "O -0.258 1.112 3.065", "O 1.600 2.997 2.078", "O -0.460 3.573 0.273", "O -2.003 1.302 0.840", "H -0.014 -1.291 -4.005", "H -0.961 -3.480 -3.769", "H 1.373 -3.097 -3.256", "H -3.327 -3.609 -1.149", "H -2.610 -3.289 1.141", "H -3.575 -1.474 -0.090", "H 0.776 -2.689 1.865", "H 2.392 -2.668 0.064", "H 1.558 -0.612 0.961", "H 0.381 2.587 -0.975", "H 0.366 1.129 -1.489", "H 2.315 1.793 -0.546", "H 3.216 0.892 0.343", "H -0.907 1.128 2.333", "H 0.428 1.755 2.788", "H 2.229 2.588 1.428", "H 2.120 3.625 2.601", "H -1.115 2.880 0.508", "H 0.232 3.495 0.966", "H -2.965 1.192 0.882", "H -1.700 0.711 0.123"], "the products' complex": ["Si 1.959 1.712 -2.462", "Si 2.731 1.943 -0.252", "Si 1.806 3.758 0.923", "Si 2.830 -0.068 0.964", "Br -0.339 1.140 0.098", "F 4.343 2.373 -0.436", "O -3.511 -2.124 1.479", "O -3.203 -1.821 -1.211", "O -3.370 0.980 -1.355", "O -0.429 -1.920 -1.420", "O -0.965 -1.410 2.261", "O 0.287 -3.380 0.833", "H 1.493 0.333 -2.751", "H 3.094 2.003 -3.388", "H 0.872 2.672 -2.779", "H 1.268 3.353 2.247", "H 2.886 4.759 1.169", "H 0.737 4.440 0.149", "H 2.289 -1.211 0.188", "H 4.263 -0.366 1.258", "H 2.118 0.021 2.263", "H -0.774 -0.625 1.709", "H -3.433 -2.063 0.490", "H -2.228 -1.924 -1.326", "H -3.347 -0.852 -1.304", "H -4.021 1.340 -0.732", "H -2.503 1.151 -0.930", "H -0.131 -2.494 -0.674", "H -0.285 -1.012 -1.086", "H -1.895 -1.654 2.029", "H -3.684 -3.060 1.661", "H 1.245 -3.309 0.959", "H -0.101 -2.688 1.428"], "intermediate 2": ["Si 2.662 1.206 0.903", "Si 0.475 1.256 1.739", "Si 0.032 -0.077 3.610", "Si -0.623 3.320 1.638", "Br 1.919 2.744 3.830", "F -0.032 -0.491 -3.436", "O -0.530 1.396 -1.820", "O 0.113 -2.055 0.129", "O 1.686 -1.855 -2.069", "O -0.447 0.345 0.483", "O -2.112 -2.020 -3.346", "O -2.162 -3.134 -0.872", "H 3.186 2.570 0.637", "H 2.680 0.472 -0.399", "H 3.591 0.494 1.816", "H -0.821 -1.236 3.210", "H 1.278 -0.629 4.198", "H -0.712 0.678 4.649", "H 0.306 4.417 1.273", "H -1.290 3.645 2.924", "H -1.686 3.272 0.590", "H -0.350 0.665 -2.496", "H -1.405 1.752 -2.034", "H 0.731 -2.038 -0.651", "H -0.708 -2.506 -0.205", "H 2.409 -1.250 -1.840", "H 1.061 -1.312 -2.631", "H -0.517 0.775 -0.458", "H -0.224 -0.686 0.344", "H -1.322 -1.407 -3.402", "H -2.884 -1.463 -3.525", "H -2.128 -4.094 -0.995", "H -2.176 -2.754 -1.791"], "held point 3": ["Si 2.211 1.130 1.144", "Si 0.464 1.571 2.648", "Si -1.181 3.022 1.790", "Si -0.399 -0.257 3.840", "Br 1.560 2.751 4.324", "F -0.251 -1.170 -3.123", "O -0.473 1.214 -2.067", "O 0.504 -1.745 0.965", "O 1.521 -2.199 -1.525", "O -1.448 0.101 0.297", "O -0.044 -1.383 -5.720", "O -2.403 -1.809 -1.658", "H 3.142 0.132 1.730", "H 2.950 2.406 0.945", "H 1.723 0.657 -0.171", "H -1.033 3.179 0.323", "H -2.542 2.519 2.105", "H -1.015 4.357 2.424", "H -1.035 0.280 5.072", "H 0.709 -1.163 4.239", "H -1.416 -1.015 3.075", "H 0.419 1.567 -1.935", "H -0.341 0.338 -2.520", "H 0.896 -1.949 0.077", "H 0.101 -2.574 1.261", "H 2.337 -1.689 -1.640", "H 0.870 -1.796 -2.165", "H -1.069 0.566 -0.484", "H -0.759 -0.555 0.552", "H 0.009 -2.331 -5.911", "H -0.125 -1.328 -4.731", "H -2.246 -1.197 -0.910", "H -1.637 -1.629 -2.253"]}, "notes_on_the_results": {"doubts": ["The highest point of the climb is held point 1, and no saddle, so the barrier is only a rough one."]}, "run_times": ["search by a learned potential (OrbMol-v2) plus a model of solvation (33 atoms): 914 s on 32 vCPUs (AMD EPYC).", "convergence of saddles, with the descents to their ends, by B3LYP-D4 in C-PCM water, in PySCF, 7 runs (33 atoms): 325 to 1,564 s each on 16 vCPUs (AMD EPYC, Intel Xeon).", "relaxation of the lowest candidates by B3LYP-D4 in C-PCM water, in PySCF, 4 runs (33 atoms): 699 to 917 s each on 16 vCPUs (AMD EPYC, Intel Xeon).", "vibrations by B3LYP-D4 in C-PCM water, in PySCF, 7 runs (33 atoms): 1,014 to 1,751 s each on 32 vCPUs (AMD EPYC, Intel Xeon).", "def2-TZVPD single points in PySCF, in four functionals in SMD water, and in ωB97M-V also in C-PCM and a vacuum, 7 runs (33 atoms): 749 to 1,229 s each on 8 vCPUs (AMD EPYC, Intel Xeon).", "search by a learned potential (OrbMol-v2) plus a model of solvation, 5 runs (14 to 33 atoms): 19 to 680 s each on 16 vCPUs (AMD EPYC).", "relaxed scan of a bond by B3LYP-D4 in C-PCM water, in PySCF (33 atoms): 175 s on 16 vCPUs (AMD EPYC).", "relaxation of the lowest candidates by B3LYP-D4 in C-PCM water, in PySCF (14 atoms): 30 s on 8 vCPUs (Intel Xeon).", "vibrations by B3LYP-D4 in C-PCM water, in PySCF, 3 runs (14 to 19 atoms): 146 to 385 s each on 16 vCPUs (AMD EPYC, Intel Xeon).", "relaxation of the lowest candidates by B3LYP-D4 in C-PCM water, in PySCF, 4 runs (2 to 19 atoms): 12 to 289 s each on 4 vCPUs (AMD EPYC).", "search by a learned potential (OrbMol-v2) plus a model of solvation, 2 runs (2 atoms): 11 to 18 s each on 4 vCPUs (AMD EPYC).", "vibrations by B3LYP-D4 in C-PCM water, in PySCF, 2 runs (2 atoms): 7 s each on 4 vCPUs (AMD EPYC).", "def2-TZVPD single points in PySCF, in four functionals in SMD water, and in ωB97M-V also in C-PCM and a vacuum, 5 runs (2 to 19 atoms): 11 to 246 s each on 4 vCPUs (AMD EPYC, Intel Xeon)."]}